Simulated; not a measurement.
{"series": "On YF₃(010), a reagent hands one acac to one Y atom, and leaves with one of the surface's halogen atoms", "what_changes": "the reagent", "about": "These values are gathered from the members' own records, and the series may have further members that aren't given here. A pair of members is compared in the methods that have both. The methods disagree on it if two put it in opposite orders, each by more than any stated margin, and it's otherwise too close to tell if one is within that margin. Signs are counted likewise. A percentage is null where the mean size is within the margin. Agreement between methods doesn't show that they're right.", "quantities": [{"quantity": "the barrier from the lowest earlier minimum on the surface to the saddle, in eV", "methods_and_checks": ["A model of a step in thermal atomic layer etching. Materials and reagents are varied systematically, so this pair needn't be a known or workable etch. A star marks what is bound to the surface. Each gas is the one written molecule, though some would condense or form dimers, as those of Al and Ga do strongly. Plane-wave PAW DFT on slabs in the DFT code, with no zero-point terms. A learned potential proposed the structures, r²SCAN+rVV10 converged them, and any other method is a single point on those. This sort missed our check against the temperatures at which chlorosilanes begin to exchange Cl for F on fluoride powders, which tests only an order. Over 14 cases, the path's highest point over the free reagent in r²SCAN+rVV10 put 16 of 22 like pairs (73%) in the measured order, where the mark was 75% and chance gives 50%. No other reagent or sort of surface was tested. Si(CH₃)₄, which doesn't react, lay above SiCl₄ on 5 of the 5 fluorides that have both values, where the mark was 5 of 6. No single step's measured barrier was found. RPBE has no dispersion term, so can put a state that dispersion binds, as it does a large adsorbed molecule, far too high. The methods' agreement is therefore also counted without it. A search with twice the effort and another seed led DFT to a highest saddle or a product over 0.1 eV lower in 8 of 28 repeated cases (by up to 1.19 eV), and to another sort of outcome in 3. On bare oxides alone, it found a lower one in 4 of 7. "], "members": [{"member": "Hacac", "note": "F* + Hacac → acac* + HF. acac is acetylacetonate. H goes to a bridging F of the same Y atom. In r²SCAN+rVV10 this path's own products lie 0.8 eV above the saddle.", "r²SCAN+rVV10": 0.57, "HSE06-D3(BJ)": 0.52, "rev-vdW-DF2": 0.51, "RPBE": 0.45, "ωB97M-V": 0.63}, {"member": "Sn(acac)₂", "note": "F* + Sn(acac)₂ → acac* + SnF(acac). acac is acetylacetonate. Sn goes to a bridging F that isn't bonded to that Y atom. In r²SCAN+rVV10 this path's own products lie 0.9 eV above the saddle. Its own record lists a doubt.", "r²SCAN+rVV10": 0.43, "HSE06-D3(BJ)": 0.43, "rev-vdW-DF2": 0.38, "RPBE": 0.36, "ωB97M-V": 0.5}], "agreement": {"margin": 0.03, "all methods but RPBE": {"on_each_member's_sign": {"agree": 2, "disagree": 0}, "on_each_pair's_order": {"agree": 1, "disagree": 0}}, "all methods": {"on_each_member's_sign": {"agree": 2, "disagree": 0}, "on_each_pair's_order": {"agree": 1, "disagree": 0}}, "HSE06-D3(BJ) against r²SCAN+rVV10": {"on_each_member's_sign": {"agree": 2, "disagree": 0}, "on_each_pair's_order": {"agree": 1, "disagree": 0}, "mean_difference": -0.025, "mean_absolute_difference_as_percent_of_the_mean_size": 5.0, "mean_absolute_difference_in_changes_between_members_as_percent_of_their_mean_size": 35.7}, "rev-vdW-DF2 against r²SCAN+rVV10": {"on_each_member's_sign": {"agree": 2, "disagree": 0}, "on_each_pair's_order": {"agree": 1, "disagree": 0}, "mean_difference": -0.055, "mean_absolute_difference_as_percent_of_the_mean_size": 11.0, "mean_absolute_difference_in_changes_between_members_as_percent_of_their_mean_size": 7.1}, "ωB97M-V against r²SCAN+rVV10": {"on_each_member's_sign": {"agree": 2, "disagree": 0}, "on_each_pair's_order": {"agree": 1, "disagree": 0}, "mean_difference": 0.065, "mean_absolute_difference_as_percent_of_the_mean_size": 13.0, "mean_absolute_difference_in_changes_between_members_as_percent_of_their_mean_size": 7.1}, "RPBE against r²SCAN+rVV10": {"on_each_member's_sign": {"agree": 2, "disagree": 0}, "on_each_pair's_order": {"agree": 1, "disagree": 0}, "mean_difference": -0.095, "mean_absolute_difference_as_percent_of_the_mean_size": 19.0, "mean_absolute_difference_in_changes_between_members_as_percent_of_their_mean_size": 35.7}}}, {"quantity": "the largest rise on the whole way from the reactants to the products, any desorption included, in eV", "methods_and_checks": ["A model of a step in thermal atomic layer etching. Materials and reagents are varied systematically, so this pair needn't be a known or workable etch. A star marks what is bound to the surface. Each gas is the one written molecule, though some would condense or form dimers, as those of Al and Ga do strongly. Plane-wave PAW DFT on slabs in the DFT code, with no zero-point terms. A learned potential proposed the structures, r²SCAN+rVV10 converged them, and any other method is a single point on those. This sort missed our check against the temperatures at which chlorosilanes begin to exchange Cl for F on fluoride powders, which tests only an order. Over 14 cases, the path's highest point over the free reagent in r²SCAN+rVV10 put 16 of 22 like pairs (73%) in the measured order, where the mark was 75% and chance gives 50%. No other reagent or sort of surface was tested. Si(CH₃)₄, which doesn't react, lay above SiCl₄ on 5 of the 5 fluorides that have both values, where the mark was 5 of 6. No single step's measured barrier was found. RPBE has no dispersion term, so can put a state that dispersion binds, as it does a large adsorbed molecule, far too high. The methods' agreement is therefore also counted without it. A search with twice the effort and another seed led DFT to a highest saddle or a product over 0.1 eV lower in 8 of 28 repeated cases (by up to 1.19 eV), and to another sort of outcome in 3. On bare oxides alone, it found a lower one in 4 of 7. "], "members": [{"member": "Hacac", "note": "F* + Hacac → acac* + HF. acac is acetylacetonate. H goes to a bridging F of the same Y atom. In r²SCAN+rVV10 this path's own products lie 0.8 eV above the saddle.", "r²SCAN+rVV10": 1.34, "HSE06-D3(BJ)": 1.13, "rev-vdW-DF2": 1.14, "RPBE": 0.78, "ωB97M-V": 1.3}, {"member": "Sn(acac)₂", "note": "F* + Sn(acac)₂ → acac* + SnF(acac). acac is acetylacetonate. Sn goes to a bridging F that isn't bonded to that Y atom. In r²SCAN+rVV10 this path's own products lie 0.9 eV above the saddle. In r²SCAN+rVV10 it is the leaving molecule's desorption (with any later settling of the surface), after the exchange, from the most strongly bound state that a separate search found, into which no path was calculated. Along the path alone it's 1.39 eV. Its own record lists a doubt.", "r²SCAN+rVV10": 1.54, "HSE06-D3(BJ)": 1.49, "rev-vdW-DF2": 1.26, "RPBE": 1.11, "ωB97M-V": 1.55}], "agreement": {"margin": 0.03, "all methods but RPBE": {"on_each_member's_sign": {"agree": 2, "disagree": 0}, "on_each_pair's_order": {"agree": 1, "disagree": 0}}, "all methods": {"on_each_member's_sign": {"agree": 2, "disagree": 0}, "on_each_pair's_order": {"agree": 1, "disagree": 0}}, "HSE06-D3(BJ) against r²SCAN+rVV10": {"on_each_member's_sign": {"agree": 2, "disagree": 0}, "on_each_pair's_order": {"agree": 1, "disagree": 0}, "mean_difference": -0.13, "mean_absolute_difference_as_percent_of_the_mean_size": 9.0, "mean_absolute_difference_in_changes_between_members_as_percent_of_their_mean_size": 80.0}, "rev-vdW-DF2 against r²SCAN+rVV10": {"on_each_member's_sign": {"agree": 2, "disagree": 0}, "on_each_pair's_order": {"agree": 1, "disagree": 0}, "mean_difference": -0.24, "mean_absolute_difference_as_percent_of_the_mean_size": 16.7, "mean_absolute_difference_in_changes_between_members_as_percent_of_their_mean_size": 40.0}, "ωB97M-V against r²SCAN+rVV10": {"on_each_member's_sign": {"agree": 2, "disagree": 0}, "on_each_pair's_order": {"agree": 1, "disagree": 0}, "mean_difference": -0.015, "mean_absolute_difference_as_percent_of_the_mean_size": 1.7, "mean_absolute_difference_in_changes_between_members_as_percent_of_their_mean_size": 25.0}, "RPBE against r²SCAN+rVV10": {"on_each_member's_sign": {"agree": 2, "disagree": 0}, "on_each_pair's_order": {"agree": 1, "disagree": 0}, "mean_difference": -0.495, "mean_absolute_difference_as_percent_of_the_mean_size": 34.4, "mean_absolute_difference_in_changes_between_members_as_percent_of_their_mean_size": 65.0}}}, {"quantity": "the saddle's energy from the gas, in eV", "methods_and_checks": ["A model of a step in thermal atomic layer etching. Materials and reagents are varied systematically, so this pair needn't be a known or workable etch. A star marks what is bound to the surface. Each gas is the one written molecule, though some would condense or form dimers, as those of Al and Ga do strongly. Plane-wave PAW DFT on slabs in the DFT code, with no zero-point terms. A learned potential proposed the structures, r²SCAN+rVV10 converged them, and any other method is a single point on those. This sort missed our check against the temperatures at which chlorosilanes begin to exchange Cl for F on fluoride powders, which tests only an order. Over 14 cases, the path's highest point over the free reagent in r²SCAN+rVV10 put 16 of 22 like pairs (73%) in the measured order, where the mark was 75% and chance gives 50%. No other reagent or sort of surface was tested. Si(CH₃)₄, which doesn't react, lay above SiCl₄ on 5 of the 5 fluorides that have both values, where the mark was 5 of 6. No single step's measured barrier was found. RPBE has no dispersion term, so can put a state that dispersion binds, as it does a large adsorbed molecule, far too high. The methods' agreement is therefore also counted without it. A search with twice the effort and another seed led DFT to a highest saddle or a product over 0.1 eV lower in 8 of 28 repeated cases (by up to 1.19 eV), and to another sort of outcome in 3. On bare oxides alone, it found a lower one in 4 of 7. "], "members": [{"member": "Hacac", "note": "F* + Hacac → acac* + HF. acac is acetylacetonate. H goes to a bridging F of the same Y atom. In r²SCAN+rVV10 this path's own products lie 0.8 eV above the saddle.", "r²SCAN+rVV10": -0.8, "HSE06-D3(BJ)": -0.73, "rev-vdW-DF2": -0.57, "RPBE": 0.57, "ωB97M-V": -0.8}, {"member": "Sn(acac)₂", "note": "F* + Sn(acac)₂ → acac* + SnF(acac). acac is acetylacetonate. Sn goes to a bridging F that isn't bonded to that Y atom. In r²SCAN+rVV10 this path's own products lie 0.9 eV above the saddle. Its own record lists a doubt.", "r²SCAN+rVV10": -1.03, "HSE06-D3(BJ)": -1.02, "rev-vdW-DF2": -0.77, "RPBE": 1.11, "ωB97M-V": -1.03}], "agreement": {"margin": 0.03, "all methods but RPBE": {"on_each_member's_sign": {"agree": 2, "disagree": 0}, "on_each_pair's_order": {"agree": 1, "disagree": 0}}, "all methods": {"on_each_member's_sign": {"agree": 0, "disagree": 2}, "on_each_pair's_order": {"agree": 0, "disagree": 1}}, "HSE06-D3(BJ) against r²SCAN+rVV10": {"on_each_member's_sign": {"agree": 2, "disagree": 0}, "on_each_pair's_order": {"agree": 1, "disagree": 0}, "mean_difference": 0.04, "mean_absolute_difference_as_percent_of_the_mean_size": 4.4, "mean_absolute_difference_in_changes_between_members_as_percent_of_their_mean_size": 26.1}, "rev-vdW-DF2 against r²SCAN+rVV10": {"on_each_member's_sign": {"agree": 2, "disagree": 0}, "on_each_pair's_order": {"agree": 1, "disagree": 0}, "mean_difference": 0.245, "mean_absolute_difference_as_percent_of_the_mean_size": 26.8, "mean_absolute_difference_in_changes_between_members_as_percent_of_their_mean_size": 13.0}, "ωB97M-V against r²SCAN+rVV10": {"on_each_member's_sign": {"agree": 2, "disagree": 0}, "on_each_pair's_order": {"agree": 1, "disagree": 0}, "mean_difference": 0.0, "mean_absolute_difference_as_percent_of_the_mean_size": 0.0, "mean_absolute_difference_in_changes_between_members_as_percent_of_their_mean_size": 0.0}, "RPBE against r²SCAN+rVV10": {"on_each_member's_sign": {"agree": 0, "disagree": 2}, "on_each_pair's_order": {"agree": 0, "disagree": 1}, "mean_difference": 1.76, "mean_absolute_difference_as_percent_of_the_mean_size": 191.8, "mean_absolute_difference_in_changes_between_members_as_percent_of_their_mean_size": 334.8}}}, {"quantity": "the adsorption energy, in eV", "methods_and_checks": ["A model of a step in thermal atomic layer etching. Materials and reagents are varied systematically, so this pair needn't be a known or workable etch. A star marks what is bound to the surface. Each gas is the one written molecule, though some would condense or form dimers, as those of Al and Ga do strongly. Plane-wave PAW DFT on slabs in the DFT code, with no zero-point terms. A learned potential proposed the structures, r²SCAN+rVV10 converged them, and any other method is a single point on those. This sort missed our check against the temperatures at which chlorosilanes begin to exchange Cl for F on fluoride powders, which tests only an order. Over 14 cases, the path's highest point over the free reagent in r²SCAN+rVV10 put 16 of 22 like pairs (73%) in the measured order, where the mark was 75% and chance gives 50%. No other reagent or sort of surface was tested. Si(CH₃)₄, which doesn't react, lay above SiCl₄ on 5 of the 5 fluorides that have both values, where the mark was 5 of 6. No single step's measured barrier was found. RPBE has no dispersion term, so can put a state that dispersion binds, as it does a large adsorbed molecule, far too high. The methods' agreement is therefore also counted without it. A search with twice the effort and another seed led DFT to a highest saddle or a product over 0.1 eV lower in 8 of 28 repeated cases (by up to 1.19 eV), and to another sort of outcome in 3. On bare oxides alone, it found a lower one in 4 of 7. "], "members": [{"member": "Hacac", "note": "F* + Hacac → acac* + HF. acac is acetylacetonate.", "r²SCAN+rVV10": -1.37, "HSE06-D3(BJ)": -1.24, "rev-vdW-DF2": -1.08, "RPBE": 0.12, "ωB97M-V": -1.43}, {"member": "Sn(acac)₂", "note": "F* + Sn(acac)₂ → acac* + SnF(acac). acac is acetylacetonate. Its own record lists a doubt.", "r²SCAN+rVV10": -1.17, "HSE06-D3(BJ)": -1.2, "rev-vdW-DF2": -0.9, "RPBE": 0.81, "ωB97M-V": -1.23}], "agreement": {"margin": 0.03, "all methods but RPBE": {"on_each_member's_sign": {"agree": 2, "disagree": 0}, "on_each_pair's_order": {"agree": 1, "disagree": 0}}, "all methods": {"on_each_member's_sign": {"agree": 0, "disagree": 2}, "on_each_pair's_order": {"agree": 1, "disagree": 0}}, "HSE06-D3(BJ) against r²SCAN+rVV10": {"on_each_member's_sign": {"agree": 2, "disagree": 0}, "on_each_pair's_order": {"agree": 1, "disagree": 0}, "mean_difference": 0.05, "mean_absolute_difference_as_percent_of_the_mean_size": 6.3, "mean_absolute_difference_in_changes_between_members_as_percent_of_their_mean_size": 80.0}, "rev-vdW-DF2 against r²SCAN+rVV10": {"on_each_member's_sign": {"agree": 2, "disagree": 0}, "on_each_pair's_order": {"agree": 1, "disagree": 0}, "mean_difference": 0.28, "mean_absolute_difference_as_percent_of_the_mean_size": 22.0, "mean_absolute_difference_in_changes_between_members_as_percent_of_their_mean_size": 10.0}, "ωB97M-V against r²SCAN+rVV10": {"on_each_member's_sign": {"agree": 2, "disagree": 0}, "on_each_pair's_order": {"agree": 1, "disagree": 0}, "mean_difference": -0.06, "mean_absolute_difference_as_percent_of_the_mean_size": 4.7, "mean_absolute_difference_in_changes_between_members_as_percent_of_their_mean_size": 0.0}, "RPBE against r²SCAN+rVV10": {"on_each_member's_sign": {"agree": 0, "disagree": 2}, "on_each_pair's_order": {"agree": 1, "disagree": 0}, "mean_difference": 1.74, "mean_absolute_difference_as_percent_of_the_mean_size": 136.6, "mean_absolute_difference_in_changes_between_members_as_percent_of_their_mean_size": 245.0}}}, {"quantity": "the reaction energy, in eV", "methods_and_checks": ["A model of a step in thermal atomic layer etching. Materials and reagents are varied systematically, so this pair needn't be a known or workable etch. A star marks what is bound to the surface. Each gas is the one written molecule, though some would condense or form dimers, as those of Al and Ga do strongly. Plane-wave PAW DFT on slabs in the DFT code, with no zero-point terms. A learned potential proposed the structures, r²SCAN+rVV10 converged them, and any other method is a single point on those. This sort missed our check against the temperatures at which chlorosilanes begin to exchange Cl for F on fluoride powders, which tests only an order. Over 14 cases, the path's highest point over the free reagent in r²SCAN+rVV10 put 16 of 22 like pairs (73%) in the measured order, where the mark was 75% and chance gives 50%. No other reagent or sort of surface was tested. Si(CH₃)₄, which doesn't react, lay above SiCl₄ on 5 of the 5 fluorides that have both values, where the mark was 5 of 6. No single step's measured barrier was found. RPBE has no dispersion term, so can put a state that dispersion binds, as it does a large adsorbed molecule, far too high. The methods' agreement is therefore also counted without it. A search with twice the effort and another seed led DFT to a highest saddle or a product over 0.1 eV lower in 8 of 28 repeated cases (by up to 1.19 eV), and to another sort of outcome in 3. On bare oxides alone, it found a lower one in 4 of 7. "], "members": [{"member": "Hacac", "note": "F* + Hacac → acac* + HF. acac is acetylacetonate. The surface after is in the lowest form that was found with the ligand on that atom, and not the path's own.", "r²SCAN+rVV10": -0.08, "rev-vdW-DF2": 0.02, "RPBE": 0.75, "HSE06-D3(BJ)": -0.16, "ωB97M-V": -0.19}, {"member": "Sn(acac)₂", "note": "F* + Sn(acac)₂ → acac* + SnF(acac). acac is acetylacetonate. The surface after is in the lowest form that was found with the ligand on that atom, and not the path's own. Its own record lists a doubt.", "r²SCAN+rVV10": -0.31, "rev-vdW-DF2": -0.24, "RPBE": 0.18, "HSE06-D3(BJ)": -0.39, "ωB97M-V": -0.33}], "agreement": {"margin": 0.03, "all methods but RPBE": {"on_each_member's_sign": {"agree": 1, "disagree": 0, "too_close_to_tell": 1}, "on_each_pair's_order": {"agree": 1, "disagree": 0}}, "all methods": {"on_each_member's_sign": {"agree": 0, "disagree": 2}, "on_each_pair's_order": {"agree": 1, "disagree": 0}}, "rev-vdW-DF2 against r²SCAN+rVV10": {"on_each_member's_sign": {"agree": 1, "disagree": 0, "too_close_to_tell": 1}, "on_each_pair's_order": {"agree": 1, "disagree": 0}, "mean_difference": 0.085, "mean_absolute_difference_as_percent_of_the_mean_size": 43.6, "mean_absolute_difference_in_changes_between_members_as_percent_of_their_mean_size": 13.0}, "HSE06-D3(BJ) against r²SCAN+rVV10": {"on_each_member's_sign": {"agree": 2, "disagree": 0}, "on_each_pair's_order": {"agree": 1, "disagree": 0}, "mean_difference": -0.08, "mean_absolute_difference_as_percent_of_the_mean_size": 41.0, "mean_absolute_difference_in_changes_between_members_as_percent_of_their_mean_size": 0.0}, "ωB97M-V against r²SCAN+rVV10": {"on_each_member's_sign": {"agree": 2, "disagree": 0}, "on_each_pair's_order": {"agree": 1, "disagree": 0}, "mean_difference": -0.065, "mean_absolute_difference_as_percent_of_the_mean_size": 33.3, "mean_absolute_difference_in_changes_between_members_as_percent_of_their_mean_size": 39.1}, "RPBE against r²SCAN+rVV10": {"on_each_member's_sign": {"agree": 0, "disagree": 2}, "on_each_pair's_order": {"agree": 1, "disagree": 0}, "mean_difference": 0.66, "mean_absolute_difference_as_percent_of_the_mean_size": 338.5, "mean_absolute_difference_in_changes_between_members_as_percent_of_their_mean_size": 147.8}}}]}